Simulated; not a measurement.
{"formula": "BaSrMg2F8", "space_group": "I-4", "property": "Seebeck coefficient against doping and temperature", "of": {"carriers": "holes"}, "method": {"name": "Boltzmann equation at a constant relaxation time, on r²SCAN's bands with spin–orbit coupling", "program": "Our DFT code and BoltzTraP2 26.3.1", "known_error": "In our only tests with gaps over 1 eV in r²SCAN, on three oxides and TiCoSb, whose gaps reach 2.2 eV, it fell short of all 14 measured coefficients, typically by a third."}, "notes": ["BoltzTraP2 interpolated the bands from 79 k-points that symmetry leaves distinct, and misses further points near the edges by about 3 meV.", "Each mass is that of one parabolic band with as many holes and the same conductivity or Seebeck coefficient.", "The values without an axis are for grains of all orientations side by side.", "While one sign of carrier conducts, the coefficient depends on how the relaxation time changes with energy, and not on its length. The second set of values has scattering in proportion to the density of states, which in doped crystals missed measurements by more, nearly always falling short, and sometimes had the wrong sign.", "Doping only moves the Fermi level in the static crystal's bands, which is crude at 10²¹ per cm³. Phonon drag and polarons are left out, and whether the crystal can be so doped or so heated isn't calculated.", "The remaining notes are on the crystal's structure and ground state.", "The gap of a halide in r²SCAN is typically 25 to 35% too narrow, by our tests."], "caution": "Some of these results are doubtful; see the notes after them.", "values": {"net_doping_per_cm3": [1e+18, 1e+19, 1e+20, 1e+21], "seebeck_coefficient_microvolt_per_K": {"300 K": [786, 588, 391, 201], "600 K": [863, 665, 467, 270], "900 K": [904, 706, 508, 310]}, "seebeck_coefficient_with_scattering_by_density_of_states_microvolt_per_K": {"300 K": [694, 496, 300, 118], "600 K": [806, 608, 410, 216], "900 K": [863, 665, 467, 271]}, "seebeck_coefficient_by_axis_microvolt_per_K": {"a": {"300 K": [791, 593, 396, 205], "600 K": [864, 665, 467, 270], "900 K": [903, 705, 506, 308]}, "c": {"300 K": [774, 575, 378, 189], "600 K": [862, 664, 466, 270], "900 K": [908, 710, 512, 315]}}, "conductivity_over_relaxation_time_1e18_per_ohm_m_s": {"300 K": [0.0027, 0.027, 0.27, 2.3], "600 K": [0.0014, 0.014, 0.14, 1.3], "900 K": [0.00095, 0.0095, 0.094, 0.91]}, "conductivity_over_relaxation_time_by_axis_1e18_per_ohm_m_s": {"a": {"300 K": [0.003, 0.03, 0.29, 2.6], "600 K": [0.0016, 0.016, 0.15, 1.5], "900 K": [0.0011, 0.011, 0.11, 1.0]}, "c": {"300 K": [0.0022, 0.022, 0.22, 1.8], "600 K": [0.0011, 0.011, 0.11, 0.99], "900 K": [0.00073, 0.0073, 0.073, 0.7]}}, "fermi_level_below_the_valence_band_top_eV": {"300 K": [-0.18, -0.12, -0.06, 0.01], "600 K": [-0.43, -0.31, -0.19, -0.07], "900 K": [-0.69, -0.51, -0.33, -0.15]}, "conductivity_mass_in_electron_masses": {"300 K": [10, 10, 11, 12], "600 K": [20, 20, 20, 22], "900 K": [30, 30, 30, 31]}, "seebeck_mass_in_electron_masses": {"300 K": [9.7, 9.7, 9.7, 9.7], "600 K": [8.8, 8.8, 8.7, 8.6], "900 K": [8.0, 8.0, 8.0, 7.9]}, "highest_power_factor_over_relaxation_time_1e10_W_per_m_K2_s": {"300 K": 9.5, "600 K": 9.5, "900 K": 8.8}, "doping_at_that_power_factor_per_cm3": {"300 K": 1e+21, "600 K": 1e+21, "900 K": 1e+21}, "seebeck_coefficient_at_that_power_factor_microvolt_per_K": {"300 K": 201, "600 K": 270, "900 K": 310}, "gap_of_these_bands_eV": 7.5}, "structure": {"cell": {"a": 5.538, "c": 11.938}, "sites": [["Ba", "2a", 0, 0, 0], ["Sr", "2c", 0, 0.5, 0.25], ["Mg", "2b", 0, 0, 0.5], ["Mg", "2d", 0, 0.5, 0.75], ["F", "8g", 0.1442, 0.2478, 0.4137], ["F", "8g", 0.1668, 0.744, 0.8289]], "relaxed_in": "r²SCAN", "starting_structure": "a calculated one from the Alexandria database"}, "ground_state": {"method": "r²SCAN", "program": "our DFT code", "energy_above_hull_meV_per_atom": 88, "magnetic_order": "none"}, "repeats": [{"of": "Boltzmann transport at a constant relaxation time", "report": ["It rests on VASP's bands in r²SCAN, with spin–orbit coupling. Only the bands were repeated. Any amount by which they were moved apart is set by the first code's gaps, and is unchecked. The interpolation, the sums and what is assumed of the scattering are the same for both codes.", "The bands then have a gap of 7.49 eV.", "At the same dopings, the Seebeck coefficients in μV/K are 787, 589, 391 and 202 at 300 K; 864, 665, 467 and 270 at 600 K; 905, 706, 508 and 310 at 900 K.", "The doped conductivities over the relaxation time, in 10¹⁸/(Ω m s), are 0.0027, 0.027, 0.27 and 2.3 at 300 K; 0.0014, 0.014, 0.14 and 1.3 at 600 K; 0.00095, 0.0095, 0.095 and 0.91 at 900 K."], "run_times": {"this_calculation": ["BoltzTraP2, band interpolation and Boltzmann transport (12 atoms, 34 bands, 79 irreducible k-points): 12 s on 4 vCPUs (AMD EPYC).", "BoltzTraP2, band interpolation and search for valleys (12 atoms, 34 bands, 79 irreducible k-points): 4 s on 4 vCPUs (AMD EPYC)."]}}], "notes_on_the_results": {"notes": ["The holes are so heavy that they may hop rather than move in bands, which the calculation assumes.", "The bands have a gap of 7.50 eV, against a gap of 7.54 eV without spin–orbit coupling.", "Within 0.3 eV of their top, the valence bands have maxima at a point near k = (0.11, 0.36, 1) (4 valleys, in one spin–orbit branch), at Γ (one valley, 0.02 eV lower), at Γ (one valley, 0.04 eV lower), at the zone-boundary point k = (0.5, 0, 0.5) (2 valleys, in one spin–orbit branch, 0.06 eV lower) and further off at other points. Here k is in the reciprocal axes of the conventional cell. Valleys with a barrier of under 15 meV between them count as one. Where the coupling parts the spins, a valley that is named for a point may lie beside it.", "The highest power factor is sought among the dopings of 10¹⁷ to 10²¹ per cm³ that give the coefficient the carriers' own sign, and leave the Fermi level within 0.5 eV of the gap. At 300, 600 and 900 K it is still rising at one of those limits."]}, "run_times": {"this_property": ["Our DFT code, r²SCAN+SOC single point with band energies, 3 runs (12 atoms, 4×4×4 k-mesh): from 18 s (bands at 21 k-points) to 31 s (bands at 60 k-points) on 16 vCPUs (Intel Xeon), summing to 68 s.", "BoltzTraP2, band interpolation and Boltzmann transport (12 atoms, 34 bands, 79 irreducible k-points): 16 s on 4 vCPUs (AMD EPYC).", "BoltzTraP2, band interpolation and search for valleys (12 atoms, 34 bands, 79 irreducible k-points): 4 s on 4 vCPUs (AMD EPYC).", "Together these used 19 vCPU-minutes."]}}